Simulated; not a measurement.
{"formula": "ScV6Sn4", "space_group": "R-3m", "property": "magnetic ground state among collinear orders", "method": {"name": "r²SCAN", "program": "dft", "known_error": "On metals of V to Ni other than oxides and halides in our tests, it told rightly whether a magnet has a net moment or is an antiferromagnet in 82 of 96, made strong magnets' net moments 14% too large on average, and gave moments to 13 of 22 that have no magnetic order. Its competing phases and elements may have used any of our builds. Put on one zero, their energies agreed within 0.13 meV per atom in nine of ten, but about one magnetic run in fifty ended in another state."}, "notes": ["The moments are spins alone, and a site's is that within a sphere whose radius is about 0.4 of its atom's shortest bond.", "The values with spin–orbit coupling rest on a further run, with no atom moved and the spins started along c. All the others leave it out.", "Plain r²SCAN's moments in the antiferromagnetic metals that we tested were about right where the measured ones are large, but 1 to 2 μB too high where those are about 2 μB or less. Plain r²SCAN also gives moments, small or large, to many metals that have no magnetic order."], "caution": "Some of these results are doubtful; see the notes after them.", "structure": {"cell": {"a": 5.529, "c": 21.794}, "sites": [["Sc", "3a", 0, 0, 0], ["V", "18h", 0.1524, 0.8476, 0.4399], ["Sn", "6c", 0, 0, 0.1284], ["Sn", "6c", 0, 0, 0.3295]], "relaxed_in": "r²SCAN", "starting_structure": "a calculated one from the Open Quantum Materials Database"}, "values": {"magnetic_order": "antiferromagnetic", "kind_of_order_is_decided_in_this_method": true, "net_moment_μB_per_formula_unit": 0.0, "site_moments_μB": {"V": [1.24, -1.24, 0.0]}, "with_spin_orbit": {"sizes_of_spin_moments_μB": {"V": {"from": 0.0, "to": 1.25}}}, "without_it_on_the_same_k_points": {"sizes_of_spin_moments_μB": {"V": {"from": 0.0, "to": 1.25}}}, "list_of_orders": [{"order": "the ground state's order (spins opposed in all of the V–V pairs at 2.48 Å and none at 4.22 Å)", "energy_meV_per_magnetic_atom": -25}, {"order": "spins opposed in 2/3 of the V–V pairs at 2.48 Å and none at 4.22 Å", "energy_meV_per_magnetic_atom": -25}, {"order": "spins opposed in all of the V–V pairs at 2.48 Å and half at 4.22 Å (0.8 μB on only 2/3 of the V)", "energy_meV_per_magnetic_atom": -10.5}, {"order": "spins opposed in 2/3 of the V–V pairs at 2.48 Å and all at 4.22 Å (0.3 to 0.6 μB on V)", "energy_meV_per_magnetic_atom": -1.8}, {"order": "no moments", "energy_meV_per_magnetic_atom": 0}]}, "ground_state": {"method": "r²SCAN", "program": "dft", "energy_above_hull_meV_per_atom": 31}, "notes_on_the_results": {"notes": ["By their coarse meshes of k-points, the list's energies can be several meV off.", "Spins are opposed in all of the V–V pairs at 2.53 Å and in all at 3.00 Å. The spins form alternating (110) layers, 1.4 Å apart.", "This is the lowest state found from 14 collinear starts. The list's distances and energies, per magnetic atom, are from rougher runs with fewer k-points, on the structure relaxed from parallel spins. With the two compared states relaxed and with the full k-points, this state lies 40 meV per magnetic atom below the state without moments. The atoms that count as magnetic here are 2/3 of the V.", "In its magnetic order, a distortion strains the crystal by up to 1.1% and shifts atoms by up to 0.08 Å, which is averaged out in the structure that is given."]}}